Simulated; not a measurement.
{"formula": "BaIn2P2", "space_group": "P6_3/mmc", "property": "electric field gradients and quadrupole couplings", "method": {"name": "r²SCAN+rVV10", "program": "dft", "known_error": "In our tests on 74 crystals, 83 quadrupole couplings of various elements lay typically 10% from the measured ones, and within 25% four times in five, though small ones can be far off."}, "notes": ["The gradients are for atoms at rest. Vzz is the tensor's principal value of largest size. A coupling is the size of eQVzz/h, for the isotope's tabulated quadrupole moment Q (Stone, IAEA, INDC(NDS)-0833, 2021).", "Spin–orbit coupling is left out, which can move the gradients at and beside In. In our tests it moved some heavy elements' by next to nothing, and Bi's in Bi₂Se₃ by over half."], "caution": "The crystal's structure or ground state is in some doubt; see the notes after the results.", "structure": {"cell": {"a": 4.177, "c": 18.349}, "sites": [["Ba", "2a", 0, 0, 0], ["In", "4f", "1/3", "2/3", 0.1743], ["P", "4f", "1/3", "2/3", 0.6148]], "relaxed_in": "r²SCAN+rVV10", "starting_structure": "a guess, made by putting other elements into another crystal's structure, and relaxing or resizing it with learned potentials"}, "values": {"sites": {"Ba": {"Vzz_1e21_V_per_m2": -3.29, "asymmetry": 0.0, "isotope": "137Ba", "quadrupole_coupling_size_MHz": 18.8, "highest_NQR_line_MHz": 9.38}, "In": {"Vzz_1e21_V_per_m2": -10.2, "asymmetry": 0.0, "Vzz_axis": "along c (towards a neighbouring In)", "isotope": "115In", "quadrupole_coupling_size_MHz": 190, "highest_NQR_line_MHz": 31.6}, "P": {"Vzz_1e21_V_per_m2": -3.58, "asymmetry": 0.0}}}, "ground_state": {"method": "r²SCAN+rVV10", "program": "dft", "energy_above_hull_meV_per_atom": 6, "magnetic_order": "none"}, "notes_on_the_results": {"notes": ["By Löwdin's projections, In's p orbital along the axis of Vzz holds 0.73 electrons, and the two across it 0.52 each on average. These counts move charge from anions to cations, so they compare only between sites with like neighbours, and to about 0.03 electron. In our tests such counts followed large changes of a gradient, but not always those of about 10%.", "The remaining notes are on the crystal's structure and ground state.", "The crystal lies 6 meV per atom above another structure of this formula, a measured one (COD 2017325) in space group P2_1/m.", "At its size, the gap in r²SCAN+rVV10 is typically 20 to 40% too narrow, by our tests, and can be under half the real one."]}, "run_times": {"this_property": ["r²SCAN+rVV10 single point with electric field gradients (10 atoms, 162 k-points): 12 s on 4 vCPUs (AMD EPYC).", "r²SCAN+rVV10 single point (10 atoms, 162 k-points): 17 s on 4 vCPUs (AMD EPYC).", "Together these used 1.9 vCPU-minutes."]}}